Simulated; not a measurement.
{"formula": "Sc2Se2S", "space_group": "C2/m", "property": "point defect", "of": {"defect": "Zr on Sc's site", "site": ["Sc", "4g", 0, 0.3376, 0]}, "method": {"name": "HSE06 supercell at one k-point, with the atoms held where r²SCAN left them after a search in PBEsol, and corrected for its size", "program": "VASP 6.6.1, with our DFT code for the band gap and the permittivities, and pydefect 0.10.1 for the correction"}, "notes": ["Only the nearest neighbours are listed, so longer bonds may be left out.", "A shallow level's depth isn't the hybrid's own, since the model takes its mass and permittivity from the study in r²SCAN."], "caution": "Some of these results are doubtful; see the notes after them.", "structure": {"cell": {"a": 6.524, "b": 11.458, "c": 6.487, "beta": 107.19}, "sites": [["Sc", "2a", 0, 0, 0], ["Sc", "2d", 0, 0.5, 0.5], ["Sc", "4g", 0, 0.3376, 0], ["Se", "8j", 0.2422, 0.164, 0.252], ["S", "4i", 0.2746, 0, 0.7685]], "relaxed_in": "r²SCAN", "starting_structure": "a calculated one, made by putting other elements into a structure from the Materials Project or the Crystallography Open Database and relaxing it with the learned potential PET-OMat"}, "values": {"host_band_gap_eV": 1.53, "stable_charges": [1, 0], "transition_levels": [{"charges": "+1/0", "above_valence_band_eV": 1.52, "below_conduction_band_eV": 0.01, "kind": "shallow donor"}]}, "ground_state": {"method": "r²SCAN", "program": "our DFT code", "energy_above_hull_meV_per_atom": 8, "magnetic_order": "none"}, "notes_on_the_results": {"notes": ["Charges from +1 to −1 were calculated, in a supercell of 50 atoms whose images lie 10.5 Å apart. There, at one mean-value k-point, away from Γ, VASP relaxed 13 defect structures with PBEsol, and then, with r²SCAN, the best at each charge that the defect held. A relaxation stops, often at its first step in the second functional, once it is predicted to gain under 4 meV more in the first or 8 meV in the second, and that gain is counted. One that runs out of steps may have up to 50 meV left. The size correction (after Kumagai and Oba) uses a static permittivity of 21 to 25 by axis. Of three sites it is on the one that is lowest at a charge of +1, by 0.03 and 0.07 eV in PBEsol. Its other charges were started only there, and on another site its levels may differ.", "VASP then ran HSE06 on three of the defect's structures and on the perfect cell, with the atoms held. Those are the states that were stable in r²SCAN or might become so, with any other spin that lay lowest in PBEsol but that neither of the two could hold, and the hybrid hasn't tested any other charge. The valence-band top is the perfect cell's highest level, moved by r²SCAN's step from its k-point to the true top, and the gap of 1.5 eV is HSE06's by our DFT code.", "As the Fermi level rises through the gap, the defect's charge goes from +1 to 0. (+1/0) is shallow: no deeper state of its electron was found, and a hydrogen-like model with a calculated band mass of 0.46 free-electron masses binds it by roughly 0.012 eV. No negative state was found to be stable in the gap (though the crossing (+1/−1) lies only 0.11 eV inside the conduction band).", "Counting from the valence-band top, the study from r²SCAN's energies, in the same gap, has (+1/0) shallow, about 0.012 eV from the conduction-band bottom by a hydrogen-like model.", "At a charge of +1, it has 2 S at 2.57 Å and 4 Se at 2.68 to 2.71 Å, where Sc had 2 S at 2.56 Å and 4 Se at 2.67 to 2.76 Å.", "Where Zr has a partly filled d or f shell, its levels are less sure, since its structures and spins come from semilocal functionals, and a hybrid too can misplace such a shell. At a charge of −1 the extra electrons spread widely from each of the search's usual starting structures that settled in PBEsol, whose conduction band lies too low. So four distorted starting structures were relaxed again at a k-point where that band lies 0.39 eV higher. None gave a settled structure with those electrons localised in the gap. A DX centre isn't ruled out.", "The remaining notes are on the crystal's structure and ground state.", "At its size, the gap in r²SCAN is typically 20 to 40% too narrow, by our tests, and can be under half the real one."], "on_the_method": {"known_error": "Twenty donors' levels were 0.13 eV from measured ones on average, but the eight deeper than 0.1 eV were 0.3 off and the worst 1.2."}}, "run_times": {"this_property": ["Our DFT code, r²SCAN single point (10 atoms, 36 k-points): 5 s on 4 vCPUs (AMD EPYC 9R45).", "Our DFT code, HSE06 single point with band energies (10 atoms, 80 k-points, bands at 2 k-points): 2.6 min on 16 vCPUs (Intel Xeon).", "Our DFT code, r²SCAN single point with band energies (10 atoms, 100 k-points, bands at 4 k-points): 13 s on 4 vCPUs (Intel Xeon 6975P-C).", "Our DFT code, r²SCAN DFPT Γ-point phonons, permittivity and Born charges with their ground state (10 atoms, 80 k-points, further k-points of its own for the field's response): 3.5 min on 4 vCPUs (Intel Xeon Gold 6455B).", "pydefect, finite-size charge corrections, 15 runs: 2 to 4 s each on 4 vCPUs, summing to 42 s.", "Its runs, timed or not, include those on the perfect crystal, and the semilocal search for the defect's structures."]}}